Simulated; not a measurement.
{"formula": "CsNdO2", "space_group": "P6_3/mmc", "property": "Seebeck coefficient against doping and temperature", "of": {"carriers": "electrons"}, "method": {"name": "Boltzmann equation at a constant relaxation time, on r²SCAN's bands with spin–orbit coupling", "program": "VASP 6.6.1 and BoltzTraP2 26.3.1", "known_error": "In our only tests with gaps over 1 eV in r²SCAN, on three oxides and TiCoSb, whose gaps reach 2.2 eV, it fell short of all 14 measured coefficients, typically by a third. Our checks add no k-points between the lines that a note describes, so a value can occasionally be off by several times what they show, above all where many bands cross near an edge, as in a supercell."}, "notes": ["The bands are VASP's, with its own PAW files, since our DFT code can't give spin–orbit coupling with the PAW files that we made to hold 4f in the core. So their gap without the coupling can differ from the ground state's.", "Each mass is that of one parabolic band with as many electrons and the same conductivity or Seebeck coefficient.", "The values without an axis are for grains of all orientations side by side.", "While one sign of carrier conducts, the coefficient depends on how the relaxation time changes with energy, and not on its length. The second set of values has scattering in proportion to the density of states, which in doped crystals missed measurements by more, nearly always falling short, and sometimes had the wrong sign.", "The highest power factor is sought among the dopings of 10¹⁷ to 10²¹ per cm³ that give the coefficient the carriers' own sign, and leave the Fermi level within 0.5 eV of the gap.", "Doping only moves the Fermi level in the static crystal's bands, which is crude at 10²¹ per cm³. Phonon drag and polarons are left out, and whether the crystal can be so doped or so heated isn't calculated.", "The remaining notes are on the crystal's structure and ground state.", "Nd is calculated as trivalent, with its 4f electrons held in the core, so their moment and levels are left out. Its PAW file is pslibrary's, regenerated with an added f projector that was set by agreement with VASP.", "The gap in r²SCAN is usually too narrow, but the 4f levels that are left out, above all Pr's and Tb's, can really lie inside a wide gap, and make the real one narrower still."], "caution": "The crystal's structure or ground state is in some doubt; see the notes after the results.", "structure": {"cell": {"a": 3.684, "c": 13.791}, "sites": [["Cs", "2c", "1/3", "2/3", 0.25], ["Nd", "2a", 0, 0, 0], ["O", "4f", "1/3", "2/3", 0.5855]], "relaxed_in": "r²SCAN", "starting_structure": "a measured one from the Crystallography Open Database"}, "values": {"net_doping_per_cm3": [1e+18, 1e+19, 1e+20, 1e+21], "seebeck_coefficient_microvolt_per_K": {"300 K": [-518, -322, -142, -37], "600 K": [-610, -412, -221, -73], "900 K": [-663, -465, -270, -104]}, "seebeck_coefficient_with_scattering_by_density_of_states_microvolt_per_K": {"300 K": [-473, -278, -107, -20], "600 K": [-563, -366, -178, -46], "900 K": [-615, -417, -225, -69]}, "seebeck_coefficient_by_axis_microvolt_per_K": {"a": {"300 K": [-518, -322, -142, -38], "600 K": [-610, -412, -221, -74], "900 K": [-664, -466, -271, -106]}, "c": {"300 K": [-518, -322, -142, -33], "600 K": [-609, -412, -220, -68], "900 K": [-661, -463, -268, -97]}}, "conductivity_over_relaxation_time_1e18_per_ohm_m_s": {"300 K": [0.054, 0.54, 5.3, 51], "600 K": [0.053, 0.53, 5.3, 50], "900 K": [0.052, 0.52, 5.2, 50]}, "conductivity_over_relaxation_time_by_axis_1e18_per_ohm_m_s": {"a": {"300 K": [0.06, 0.6, 5.9, 57], "600 K": [0.059, 0.59, 5.9, 56], "900 K": [0.058, 0.58, 5.8, 56]}, "c": {"300 K": [0.042, 0.42, 4.1, 39], "600 K": [0.041, 0.41, 4.1, 38], "900 K": [0.04, 0.4, 4.0, 37]}}, "fermi_level_above_the_conduction_band_bottom_eV": {"300 K": [-0.09, -0.03, 0.05, 0.29], "600 K": [-0.24, -0.12, 0.02, 0.28], "900 K": [-0.4, -0.22, -0.03, 0.27]}, "conductivity_mass_in_electron_masses": {"300 K": [0.52, 0.52, 0.53, 0.55], "600 K": [0.53, 0.53, 0.54, 0.56], "900 K": [0.54, 0.54, 0.54, 0.57]}, "seebeck_mass_in_electron_masses": {"300 K": [1.2, 1.2, 1.2, 1.2], "600 K": [1.2, 1.2, 1.2, 1.2], "900 K": [1.2, 1.2, 1.2, 1.2]}, "highest_power_factor_over_relaxation_time_1e10_W_per_m_K2_s": {"300 K": 11, "600 K": 31, "900 K": 55}, "doping_at_that_power_factor_per_cm3": {"300 K": 1e+20, "600 K": 4e+20, "900 K": 6e+20}, "seebeck_coefficient_at_that_power_factor_microvolt_per_K": {"300 K": -135, "600 K": -130, "900 K": -137}, "gap_of_these_bands_eV": 3.34}, "ground_state": {"method": "r²SCAN", "program": "our DFT code", "energy_above_hull_meV_per_atom": 0, "magnetic_order_without_4f_moments": "none"}, "notes_on_the_results": {"notes": ["The bands have a gap of 3.34 eV, against a gap of 3.38 eV without spin–orbit coupling. The 4f electrons of Nd are held in the core. That leaves out their moments, which would scatter the carriers, and their levels, which may lie in the gap and trap them.", "The sums count the calculated bands' states within 1.2 eV of the band edges, with BoltzTraP2's limit on the Fermi function's argument (fd._FD_XMAX) set to 60. For the second set, our script finds the mean squared velocity at each energy in bins of 0.005 meV, on up to eight randomly shifted k-meshes.", "BoltzTraP2 interpolated the bands from 175 k-points that symmetry leaves distinct, and misses further points near the edges by about 2 meV. The crystal's lattice planes lie up to 13.8 Å apart, so each k-point near a band edge was put on a line of 12 across the zone, at right angles to those planes. As a check, the sums were repeated with lines of half as many, and with a Fourier series that is smoother from one line to the next, each time with other random shifts. That changes the given tables of Seebeck coefficients and conductivities by 3% or less, with a coefficient's size taken as at least 86 μV/K and at most 500.", "The remaining notes are on the crystal's structure and ground state.", "Only estimates put some other structures of this formula higher, so one may still be lower. They rest partly on a stored DFT result in VASP's r²SCAN, shifted by a fit to the scale of our DFT code's r²SCAN, and partly on a structure that a learned potential relaxed, and DFT didn't."]}, "run_times": {"this_property": ["VASP, r²SCAN single point, 2 runs (8 atoms): 35 s (50 k-points, light settings) and 88 s (192 k-points) on 4 vCPUs (AMD EPYC).", "VASP, r²SCAN single point with band energies (8 atoms, 72 k-points, bands at 79 k-points): 3.8 min on 4 vCPUs (AMD EPYC).", "VASP, r²SCAN+SOC single point with band energies, 4 runs (8 atoms, 72 k-points): from 4.6 min (bands at 29 k-points) to 22 min (bands at 95 k-points) on 16 vCPUs (AMD EPYC), summing to 45 min.", "BoltzTraP2, band interpolation and Boltzmann transport, 3 runs (8 atoms, 12 bands): from 16 s to 16 s (both of those: 175 irreducible k-points) on 4 vCPUs (AMD EPYC), summing to 48 s.", "Together these used 12 vCPU-hours."]}}